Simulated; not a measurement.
{"fragment": "Ir(CH2CHCH2)2", "formula": "IrC6H10", "face": "Ir(111)", "about": "Part of a network of reactions for the thermal atomic layer deposition of Ir on itself. The slab was cut from the crystal at rev-vdW-DF2's lattice (a = 3.859 Å), and is 11.1 Å thick, with its lowest 67% of atoms held. In rev-vdW-DF2's tests of this slab with Cl, CO and an adatom, a finer k-mesh than the energies' moved an energy of adsorption by up to 0.02 eV (1.0%), a wider cell (where the site was the same) by 0.05 eV (2.3%), and more held layers by 0.06 eV (2.9%), where the percentages are of those energies' mean size.", "method": "Plane-wave PAW DFT. rev-vdW-DF2 made the structures and vibrations, from starts that learned potentials proposed, and r²SCAN+rVV10, optB88-vdW and RPBE are single points on those structures. optB88-vdW is close kin to rev-vdW-DF2, so their agreement shows little, and RPBE has no dispersion, so it binds large fragments too weakly. A star marks what is adsorbed. Each fragment is alone in its cell on a clean face, where a film that grows is crowded and rough. Energies are electronic, with no zero-point energy unless they say so. The slab is Ir96, with its lowest 64 atoms held, in a cell of 1.03 nm² by 30 Å, with a dipole correction. Its k-mesh is 2×2 shifted for structures and 3×3 shifted for energies, which are extrapolated from a Gaussian smearing of 0.2 eV. Each energy had a search for lower electronic states. rev-vdW-DF2's also tested for a magnet, and the other methods have spin only where it found one. Free molecules and solids were relaxed in rev-vdW-DF2 too, in cells and meshes of their own, and each method has one cutoff for them and the slab. Atoms count as bonded within 1.22 times the sum of their covalent radii plus 0.1 Å, and hollows of different stacking aren't told apart. Wavenumbers are with the slab held still, so by the reduced mass the stretch of a bond to one of its atoms is too low, by up to about half where that atom is much the lighter.", "search": "The learned potential PET-MAD relaxed 112 starts, which were made by docking it at random sites. It then tried 96 changes to the lowest. Another learned potential relaxed 144 more starts. DFT relaxed 6 of the proposed structures. Its state came from none of those searches' starts, but from a second search or a saddle's descent.", "known_errors": ["Against 9 binding energies of H, O and small molecules on Ru, Rh and Ir, derived from measurements, the mean absolute error was 0.33 eV (29% of the mean size) in rev-vdW-DF2, 0.49 (43%) in r²SCAN+rVV10, 0.33 (29%) in optB88-vdW and 0.29 (25%) in RPBE. In rev-vdW-DF2, all of them were too strong. RPBE's error is mostly that of NH₃ and two alkanes, which it binds too weakly or not at all. In rev-vdW-DF2, 7 differences between them of over 0.2 eV (0.61 on average) were 25% off, and 100% had the right sign. So rev-vdW-DF2 missed our pass mark (0.2 eV and 25%, with differences under 50% off and 85% right in sign). Trends between faces are barely tested. No measured case had a halogen, a precursor or a large ligand, or was on Mo or a compound.", "In all 26 whole reactions that were checked against tabulated enthalpies (of metal halides, carbonyls and RuO₄), all four methods put the way from the gaseous precursor to the film too far uphill, by a mean 1.6 to 1.9 eV a molecule (47% to 57% of the mean size). Their spread doesn't show this error, and how it's shared among the steps is unknown.", "A random 75 early fragments were searched again, about three times as hard and from another seed. In rev-vdW-DF2 that found a state over 0.1 eV lower (3% of a mean formation energy) in 6 of them, by at most 0.8 eV. The larger ones among them had had about 50 to 65 starts on PET-MAD, where later ones have 112."], "first_starts_that_became_something_else_on_PET-MAD": {"Ir(CH2CHCH2)* + CH2CHCH2*": 4, "IrH(CH2CHCH2)(CH2CHCH)*": 3, "Ir(CH2CHCH2)(CH2CCH2)* + H*": 1, "Ir(CH2CHCH2)(CH2CHCH)* + H*": 1}, "formation_energy_eV": {"reaction": "Ir(solid) + 6 CH4(g) → Ir(CH2CHCH2)2* + 7 H2(g)", "rev-vdW-DF2": 4.64, "r²SCAN+rVV10": 4.92, "optB88-vdW": 4.6, "RPBE": 6.85, "range": "2.25 eV, 43% of their mean size (0.32 eV without RPBE)", "signs": "agree"}, "in_rev-vdW-DF2": {"bonded": "Ir to 3 Ir; C to 1 Ir (×3)", "bonds_to_the_slab_Å": {"Ir1–Ir(s)": [2.45, 2.55, 2.78], "C5–Ir(s)": [2.2], "C7–Ir(s)": [2.13], "C15–Ir(s)": [2.16]}, "own_bonds_Å": {"Ir1–C2": 2.07, "C2–C5": 1.49, "C5–C7": 1.5, "Ir1–C10": 2.12, "Ir1–C13": 2.17, "C10–C13": 1.43, "C13–C15": 1.48}, "bader_charge_e": -0.06, "bader_charges_e": {"Ir1": 0.29, "C2": -0.11, "C5": -0.07, "C7": -0.11, "C10": -0.12, "C13": -0.07, "C15": -0.09}, "work_function_eV": {"clean": 5.75, "with_it": 4.54}, "d_band_centre_of_the_bonded_atoms_when_clean_eV": -2.13, "largest_move_of_a_slab_atom_Å": 0.19, "wavenumbers_cm-1": "62 65 96 111 133 137 152 201 255 342 352 405 413 459 519 524 595 649 704 706 758 875 906 930 947 951 994 1002 1026 1046 1067 1095 1161 1170 1187 1292 1348 1372 1389 1401 1439 2906 2908 2927 2931 2965 2991 2995 2999 3011 3081", "poses_and_their_eV_above_it_on_the_structures_mesh": [["Ir to 3 Ir; C to 1 Ir (×3)", 0.0], ["Ir to 3 Ir; C to 1 Ir (×2)", 0.27], ["Ir to 3 Ir; C to 1 Ir", 0.32], ["Ir to 3 Ir; C to 1 Ir (×2)", 0.47]], "structure_Å": "Ir1 0.00 0.00 2.03; C2 -1.37 -1.06 3.15; H3 -0.83 -1.92 3.58; H4 -1.71 -0.40 3.97; C5 -2.48 -1.46 2.24; H6 -3.36 -0.80 2.37; C7 -2.88 -2.90 2.16; H8 -2.11 -3.58 2.54; H9 -3.85 -3.11 2.64; C10 0.99 0.32 3.88; H11 1.75 -0.46 4.05; H12 0.29 0.46 4.71; C13 1.30 1.42 3.02; H14 0.72 2.34 3.13; C15 2.58 1.54 2.30; H16 3.28 0.74 2.57; H17 3.05 2.52 2.48; Ir(s) -1.85 -0.96 0.18; Ir(s) 0.97 -1.04 0.03; Ir(s) -0.51 1.51 0.03; Ir(s) -3.18 -3.32 0.09; Ir(s) 2.27 1.42 0.17"}, "run_times": ["a search for a fragment's poses with the learned potential PET-MAD (113 atoms): 916 s on 16 vCPUs (AMD EPYC).", "relaxations with a learned potential, and not DFT (113 atoms): 30 s on one shared H100.", "rev-vdW-DF2 relaxation of a slab, 7 runs (96 to 113 atoms): 58 to 728 s each on 16 vCPUs (AMD EPYC, Intel Xeon).", "rev-vdW-DF2 single point on a slab, with a search for lower electronic states, 3 runs (96 to 113 atoms): 37 to 532 s each on 16 vCPUs (AMD EPYC).", "r²SCAN+rVV10 single point on a slab, with a search for lower electronic states, 2 runs (96 to 113 atoms): 276 to 511 s each on 16 vCPUs (AMD EPYC, Intel Xeon).", "optB88-vdW single point on a slab, with a search for lower electronic states, 2 runs (96 to 113 atoms): 70 to 113 s each on 16 vCPUs (AMD EPYC, Intel Xeon).", "RPBE single point on a slab, with a search for lower electronic states, 2 runs (96 to 113 atoms): 52 to 131 s each on 16 vCPUs (AMD EPYC, Intel Xeon).", "rev-vdW-DF2 force constants of an adsorbate by finite differences in the DFT code, 3 runs (113 atoms): 825 to 1,282 s each on 16 vCPUs (AMD EPYC, Intel Xeon)."]}